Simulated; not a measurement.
{"formula": "Na2Ag2HgCl6", "space_group": "C2/m", "property": "electric field gradients and quadrupole couplings", "method": {"name": "r²SCAN+rVV10", "program": "dft", "known_error": "These runs use's own PAW data, which differ from the ground state's."}, "notes": ["The gradients are for atoms at rest. Vzz is the tensor's principal value of largest size. A coupling is the size of eQVzz/h, for the isotope's tabulated quadrupole moment Q (Stone, IAEA, INDC(NDS)-0833, 2021). A site's number counts its element's sites in the structure's order.", "Spin–orbit coupling is left out, which can move the gradients at and beside Hg. In our tests it moved some heavy elements' by next to nothing, and Bi's in Bi₂Se₃ by over half.", "We haven't compared a gradient at Hg with measurement, so the known error doesn't cover it.", "The remaining notes are on the crystal's structure and ground state.", "r²SCAN+rVV10 puts Cu's and Ag's filled d levels too high, so such a compound's gap is typically 1 to 2 eV too narrow, and can close."], "caution": "Some of these results are doubtful; see the notes after them.", "values": {"sites": {"Na": {"Vzz_1e21_V_per_m2": 0.114, "asymmetry": 0.25, "isotope": "23Na", "quadrupole_coupling_size_MHz": 0.287, "highest_NQR_line_MHz": 0.145}, "Ag": {"Vzz_1e21_V_per_m2": -3.28, "asymmetry": 0.2}, "Hg": {"Vzz_1e21_V_per_m2": -12.9, "asymmetry": 0.15, "Vzz_axis": "towards a neighbouring Cl", "isotope": "201Hg", "quadrupole_coupling_size_MHz": 121, "highest_NQR_line_MHz": 60.6}, "Cl1": {"Vzz_1e21_V_per_m2": 7.12, "asymmetry": 0.11, "isotope": "35Cl", "quadrupole_coupling_size_MHz": 14.1, "highest_NQR_line_MHz": 7.04}, "Cl2": {"Vzz_1e21_V_per_m2": 7.72, "asymmetry": 0.99, "isotope": "35Cl", "quadrupole_coupling_size_MHz": 15.3, "highest_NQR_line_MHz": 8.8}}}, "structure": {"cell": {"a": 6.768, "b": 11.826, "c": 6.648, "beta": 108.89}, "sites": [["Na", "4g", 0, 0.3346, 0], ["Ag", "4h", 0, 0.1724, 0.5], ["Hg", "2a", 0, 0, 0], ["Cl", "4i", 0.2356, 0, 0.7594], ["Cl", "8j", 0.2408, 0.167, 0.2491]], "relaxed_in": "r²SCAN+rVV10", "starting_structure": "a calculated one from the Alexandria database"}, "ground_state": {"method": "r²SCAN+rVV10", "program": "dft", "energy_above_hull_meV_per_atom": 19, "magnetic_order": "none"}, "notes_on_the_results": {"notes": ["Where the asymmetry is near 1, Vzz's sign and axis say little."]}, "run_times": {"this_property": ["r²SCAN+rVV10 single point with electric field gradients (11 atoms, 180 k-points): 30 s on 4 vCPUs (Intel Xeon)."]}}